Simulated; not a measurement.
{"formula": "Ba2TiNbO6", "space_group": "Fm-3m", "property": "relaxed structure and formation energy", "method": {"name": "r²SCAN+U (U = 1.4 eV on Ti)", "program": "dft", "known_error": "On oxides and halides with a U in our tests, it missed measured formation enthalpies by 0.03 eV per atom and volumes by 1% on average. Its competing phases and elements may have used any of our builds. Put on one zero, their energies agreed within 0.13 meV per atom in nine of ten, but about one magnetic run in fifty ended in another state."}, "notes": ["A learned potential took the relaxation's first steps, and DFT finished it. No distortion of lower symmetry was looked for, except any that an order of spins or orbitals brings, so the crystal may be unstable against one.", "The hull is built from a list of measured and predicted phases of these elements, in the same method. Most of those were relaxed by a learned potential and then loosely by DFT, which in a few left the potential's cell as it was.", "The energies of the metals with a U, and of O₂, F₂ and Cl₂, each have a shift that is fitted to measured formation enthalpies.", "The states at the Fermi level are averaged over about 0.1 eV.", "The formation energy is relative to bcc Ba, Ti's fitted energy, bcc Nb and O₂'s fitted energy.", "Our list of phases has no other structure of this formula, so none was compared.", "r²SCAN+U can choose the wrong magnetic order, or give one to a crystal that really has none."], "caution": "Some of these results are doubtful; see the notes after them.", "structure": {"cell": {"a": 8.102}, "sites": [["Ba", "8c", 0.25, 0.25, 0.25], ["Ti", "4a", 0, 0, 0], ["Nb", "4b", 0.5, 0.5, 0.5], ["O", "24e", 0.2493, 0, 0]], "relaxed_in": "r²SCAN+U (U = 1.4 eV on Ti)", "before_relaxation": {"source": "a calculated one from the Alexandria database", "space_group": "Fm-3m", "cell": {"a": 8.192}, "sites": [["Ba", "8c", 0.25, 0.25, 0.25], ["Ti", "4a", 0, 0, 0], ["Nb", "4b", 0.5, 0.5, 0.5], ["O", "24e", 0.2484, 0, 0]]}}, "values": {"formation_energy_eV_per_atom": -3.323, "energy_above_hull_meV_per_atom": 0, "band_gap_eV": 0.0, "states_at_fermi_level_per_eV_per_atom": 0.24, "unenhanced_sommerfeld_coefficient_mJ_per_K2_per_mol_of_atoms": 0.55, "density_g_per_cm3": 6.39, "volume_Å3_per_atom": 13.29, "magnetic_order": "ferromagnetic", "kind_of_order_is_decided_in_this_method": true, "net_moment_μB_per_formula_unit": 0.55, "dimensions_of_bonding": 3, "is_polar": false, "nearest_neighbours_Å": {"Ti–O": 2.02, "Nb–O": 2.03, "Ba–O": 2.86}, "neighbours": {"Ba": "12 O at 2.86 Å [BaO₁₂ cuboctahedron]", "Ti": "6 O at 2.02 Å [TiO₆ octahedron]", "Nb": "6 O at 2.03 Å [NbO₆ octahedron]", "O": "1 Ti at 2.02 Å, 1 Nb at 2.03 Å (Ti–O–Nb 180°) and 4 Ba at 2.86 Å"}, "shortest_distances_of_other_pairs_Å": {"Ba–Ti": 3.51, "Ba–Nb": 3.51}, "lowest_mixture_of_other_formulas": [{"formula": "Ba3Ti2NbO9", "space_group": "P-3m1", "share_of_atoms": 0.5, "formation_energy_eV_per_atom": -3.355, "structure_is_from": "Alexandria"}, {"formula": "Ba3TiNb2O9", "space_group": "P-3m1", "share_of_atoms": 0.5, "formation_energy_eV_per_atom": -3.285, "structure_is_from": "Alexandria"}], "energy_above_that_mixture_meV_per_atom": -3}, "notes_on_the_results": {"notes": ["Through its 12 O, Ba shares faces with 6 Ba, 4 Ti and 4 Nb, and corners with 12 Ba. Through its 6 O, Ti shares faces with 8 Ba, and corners with 6 Nb. Through its 6 O, Nb shares faces with 8 Ba, and corners with 6 Ti.", "The relaxed crystal is itself among the listed phases, one from Alexandria.", "Relaxing the crystal in its magnetic order failed or led to another order, so its structure is not its own minimum.", "Occupations of the d shells' natural orbitals, out of 1 for each spin, with U = 1.4 eV on Ti: Ti, majority 0.28 × 3, 0.25 × 2 and minority 0.24 × 2, 0.17 × 3.", "The electrons with a U may settle in several states, and this is the lowest that a search found in this cell.", "Its electrons could fill whole bands, but these overlap the next by at least 1.54 eV.", "The crystal comes out as a metal with its U, which suits insulators: a U favours moments, and an order of charges or orbitals that would open a gap can be missed."]}, "run_times": {"relaxation_and_ground_state": ["The learned potential PET-MAD, first guess at the structure, which DFT may not use (10 atoms): 19 s on 4 vCPUs (AMD EPYC).", "r²SCAN+U single point, 10 runs: from 5 s (10 atoms, 5×5×5 k-mesh, light settings) to 19 s (20 atoms, 64 k-points, spin-polarised, light settings) on 4 vCPUs (AMD EPYC), summing to 1.9 min.", "r²SCAN+U search for the lowest filling of the orbitals, 2 runs (10 atoms, 16 k-points, spin-polarised, light settings): 9 to 52 s each on 4 vCPUs (AMD EPYC).", "r²SCAN+U relaxation, 4 runs (10 atoms, 7×7×7 k-mesh, spin-polarised): from 9 s (2 steps) to 15 s (4 steps) on 16 vCPUs (AMD EPYC), summing to 44 s.", "r²SCAN+U relaxation, 2 runs (10 atoms, 7×7×7 k-mesh, spin-polarised, 2 steps): 37 to 53 s each on 16 vCPUs (AMD EPYC).", "r²SCAN+U single point, 2 runs (10 atoms, 9×9×9 k-mesh): 21 s and 27 s (spin-polarised) on 16 vCPUs (AMD EPYC).", "r²SCAN+U single point, 2 runs (10 atoms, 4×4×4 k-mesh, spin-polarised, light settings): 17 to 18 s each on 4 vCPUs (AMD EPYC).", "r²SCAN+U single point with band energies (10 atoms, 9×9×9 k-mesh, bands at 72 k-points, spin-polarised): 12 s on 16 vCPUs (AMD EPYC).", "Together these used 67 vCPU-minutes."]}}